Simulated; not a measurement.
{"formula": "TiTa", "space_group": "P2_1/m", "property": "Bader charges", "method": {"name": "r²SCAN, with Bader's analysis of the density", "program": "our DFT code", "known_error": "In our tests on over 100 crystals, our DFT code's and VASP's mean charges of an element differed by 0.01 e in the median, and by about 0.3 e at most, in perchlorates, where our DFT code's match a calculation with all the electrons."}, "notes": ["Sites are numbered by element in the order of the structure's list, and are given only where an element's atoms differ by 0.05 e or more.", "A Bader charge is not an oxidation state: in a salt it's usually smaller, and in an alloy it also counts how the atoms share the space.", "Our own script averages the atoms' charges, and gives any maximum of the density on a bond between two like atoms of a non-metal or metalloid to those atoms.", "Electrons between the atoms, as in an electride, count as an atom's unless the density has a maximum there.", "The values leave out spin–orbit coupling."], "caution": "The crystal's structure or ground state is in some doubt; see the notes after the results.", "values": {"mean_charges_e": {"Ti": 0.65, "Ta": -0.65}, "charges_of_unlike_sites_e": {"Ti1": 0.45, "Ti2": 0.97, "Ti3": 0.53, "Ta1": -0.37, "Ta2": -1.04, "Ta3": -0.52}, "mean_basin_volumes_Å3": {"Ti": 13.6, "Ta": 21.6}}, "structure": {"cell": {"a": 5.738, "b": 4.597, "c": 8.446, "beta": 108.69}, "sites": [["Ti", "2e", 0.0297, 0.25, 0.0844], ["Ti", "2e", 0.1249, 0.25, 0.755], ["Ti", "2e", 0.5306, 0.25, 0.0877], ["Ta", "2e", 0.2896, 0.25, 0.4178], ["Ta", "2e", 0.6235, 0.25, 0.7567], ["Ta", "2e", 0.7918, 0.25, 0.4231]], "relaxed_in": "r²SCAN", "starting_structure": "a calculated one from the Open Quantum Materials Database"}, "ground_state": {"method": "r²SCAN", "program": "our DFT code", "energy_above_hull_meV_per_atom": 57, "magnetic_order": "ferrimagnetic", "kind_of_order_is_decided_in_this_method": false}, "notes_on_the_results": {"notes": ["The remaining notes are on the crystal's structure and ground state.", "Learned potentials relaxed some other structures of this formula and put them higher, and DFT didn't calculate them, so one may still be lower.", "The magnetic order is undecided, since the lowest states are too close to rank with confidence. DFT often gives a metal weak moments that the real one lacks, so this one's may not be real."]}, "run_times": {"this_property": ["Our DFT code, r²SCAN single point with Bader charges (12 atoms, 420 k-points, spin-polarised): 80 s on 16 vCPUs (AMD EPYC)."]}}